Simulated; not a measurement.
{"formula": "VNi4Pd3", "space_group": "I4/mmm", "property": "Bader charges", "method": {"name": "r²SCAN, with Bader's analysis of the density", "program": "our DFT code", "known_error": "In our tests on over 100 crystals, our DFT code's and VASP's mean charges of an element differed by 0.01 e in the median, and by about 0.3 e at most, in perchlorates, where our DFT code's match a calculation with all the electrons."}, "notes": ["Sites are numbered by element in the order of the structure's list, and are given only where an element's atoms differ by 0.05 e or more.", "A Bader charge is not an oxidation state: in a salt it's usually smaller, and in an alloy it also counts how the atoms share the space.", "Our own script averages the atoms' charges, and gives any maximum of the density on a bond between two like atoms of a non-metal or metalloid to those atoms.", "Electrons between the atoms, as in an electride, count as an atom's unless the density has a maximum there."], "caution": "The crystal's structure or ground state is in some doubt; see the notes after the results.", "structure": {"cell": {"a": 3.752, "c": 14.116}, "sites": [["V", "2a", 0, 0, 0], ["Ni", "8g", 0, 0.5, 0.1196], ["Pd", "2b", 0, 0, 0.5], ["Pd", "4e", 0, 0, 0.2516]], "relaxed_in": "r²SCAN", "starting_structure": "a calculated one from the Alexandria database"}, "values": {"mean_charges_e": {"V": 1.2, "Ni": -0.02, "Pd": -0.37}, "charges_of_unlike_sites_e": {"Pd1": -0.62, "Pd2": -0.25}, "mean_basin_volumes_Å3": {"V": 9.5, "Ni": 11.2, "Pd": 15.0}}, "ground_state": {"method": "r²SCAN", "program": "our DFT code", "energy_above_hull_meV_per_atom": 86, "magnetic_order": "ferrimagnetic"}, "notes_on_the_results": {"notes": ["The remaining notes are on the crystal's structure and ground state.", "DFT often gives a metal weak moments that the real one lacks, so this one's may not be real."]}, "run_times": {"this_property": ["Our DFT code, r²SCAN single point with Bader charges (8 atoms, 1,125 k-points, spin-polarised): 3.2 min on 4 vCPUs (Intel Xeon)."]}}